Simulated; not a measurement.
{"film": "amorphous Ga–Zn oxide (Ga:Zn = 2:1)", "defect": "an oxygen vacancy", "series": "Oxygen vacancies in amorphous Ga–Zn oxide (Ga:Zn = 2:1), from site to site", "method": "Plane-wave PAW DFT in our DFT code, at the one k-point (¼, ¼, ¼) and at the film's own fixed lattice. r²SCAN found the structures, with the middle of a smooth cutoff at 330 eV in the searches and then at 540 eV. HSE06, DD-PBE0 and HISS are single points at those structures, at 510 eV. DD-PBE0 has 1/ε∞ = 0.313 of exact exchange, by the film's calculated ε∞, and HISS is a double range-separated hybrid. An even number of electrons was relaxed without spin, and then tested for a lower magnetic state in r²SCAN, but in the hybrids only at saddles with a narrow gap. \"HSE06, relaxed\" is no single point, but has each structure converged again in HSE06. At each charge DFT relaxed starting structures about the site, and for a full shell that stayed there a learned potential proposed more. The lowest form at the site was taken, which needn't be the lowest in the cell. Where hops were searched, it then settled, step by step, into any lower minimum that it reaches with its electrons kept, either over less than 0.2 eV or, if that minimum is no hop away, by a way no higher than its lowest hop. Values are for the settled form unless they say otherwise. A vacancy lies at that O site of the perfect film which is left over when all O are matched to those by the least movement, so it can move while trapped electrons stay on some of the same metals. An ionised one often settles at another site, and its main level then includes that move. Annealing, which wasn't done, would let an ionised one find lower sites and the glass close up further about it, and so raise its levels. A formation energy has the Fermi level at the conduction edge, counts O from ½O₂ and H from ½H₂ at rest, and has Kumagai and Oba's correction for a charge's images. A level (q/q′) is the Fermi level at which those charges tie. Levels are counted from the same method's conduction edge in the perfect cell, with its atoms at rest, so a negative one is in the gap and a positive one in the band. That edge is at Γ, from a 2×2×2 mesh. Electrons that spread over more than a quarter of the atoms are the band's, and give no value. Atoms' shares and charges, lengths and harmonic wavenumbers are r²SCAN's. A free energy adds the ideal gas and three modes for each atom that comes or goes, and no other change in the film's vibrations or edges. To see whether the glass itself had relaxed, each full shell's form was undone, with any missing O put back in the best of up to 25 holes. A form one hop away wasn't, and may include such a gain. It's the end of one of the lowest few hops, and others may end lower. In, Ga and Zn count as bonded to O within 2.65, 2.35 and 2.5 Å, and to H within 2.45, 2.2 and 2.25. A bond to O is broken or made if it passes that by 0.15 Å on both sides. Coordinates are in Å from the O, the vacant site, the H or the middle of two H.", "film's_making": "The film is modelled by 8 cubic, periodic and stoichiometric cells of 168 atoms, with no surface and no hydrogen of their own. A learned potential cooled each from a melt, at 10 K/ps from 1,900 to 700 K, at no pressure. r²SCAN relaxed the cells to zero pressure, though a cube keeps a shear stress of about 1 GPa, and aged them: it put a vacancy (neutral, and +2) or a proton at each O, or a hydride beside each metal atom, relaxed, undid that and relaxed again, and kept any form that was over 0.04 eV lower with no O–O or metal–metal bond. A wider search can still find lower ones. A sputtered or ALD film isn't made so, and its structure may differ.", "known_errors": "At 34 sites r²SCAN's search was repeated with twice the effort and another seed. Of their 60 forms, 49 kept their energy within 0.05 eV. Seven came out lower, by up to 0.4 eV (about 30% of r²SCAN's gap), and four higher, by up to 0.75. Forms in five compositions were relaxed again in cells eight times as large, in r²SCAN at the lower cutoff and with no new search. Some bare vacancies then gave their electrons to the band, and fell by 0.4 to 1.5 eV (30% of r²SCAN's gap or more), so the small cell can hold forms that a film wouldn't. They were all three neutral ones whose filled level lay within 0.3 eV of the conduction edge, three of 13 from there to 0.7, and seven of nine at +1 within 0.6, but none of 13 deeper forms. With electrons kept at the defect, 39 levels moved by 0.05 eV (root mean square; 4% of that gap), and 81 formation energies by 0.06, but 20 others, in which more than five atoms move over 0.5 Å, by 0.18 (15%). At the same structures, 16 r²SCAN levels differed in VASP by 0.04 eV, and 40 formation energies by 0.07 (root mean squares; 3 and 5% of the gap). From each method's conduction edge, 29 levels lay on average 0.57 eV higher in r²SCAN than in the RPA with G₀W₀'s edge, and 0.40 higher in HSE06 (19 and 14% of G₀W₀'s gap). DD-PBE0's and HISS's differed from the RPA's by 2 and 5% of it (root mean squares), though their gaps are 17% wider. Where the ionised vacancy barely stays at its site, how far it settles depends on the search. ", "lab_check": "We found no measured thermodynamic level or formation energy of this defect in an amorphous film, so those and their trends with composition are unchecked. In crystalline ZnO, each method makes the vacancy deep, with no stable +1 charge, as is observed. Its filled level's depth there was 32% (1.0 eV) less than its absorption peak's energy in HSE06, which misses our bar of 0.8 eV, and 9 to 11% less in DD-PBE0 and HISS. With no bar set, 53 neutral vacancies' filled levels in amorphous InGaZnO₄ were compared with the mean optical depths of states in two sorts of transistor, which were put down to vacancies only by comparison with DFT. On average HSE06's were 17 and 31% too shallow, DD-PBE0's 36 and 13% too deep, and HISS's within 15%. HSE06's gap of amorphous InGaZnO₄ is 21% under measured ones, and DD-PBE0's and HISS's are 8 to 9% over.", "cell": {"atoms": "Ga48 Zn24 O96", "side_Å": 12.9, "film's_density_g/cm³": 5.08}, "site": "cell 7, site 140 (Ga3), an O that was chosen at random, apart from its cell's others", "that_O_in_the_perfect_film": {"its_metals_(and_how_many_O_each_has)": "Ga at 1.86 Å (4 O), Ga at 1.88 Å (4 O), Ga at 1.89 Å (4 O)", "Bader_charge_e": -1.34, "electron's_potential_energy_over_the_mean_at_O_eV": -0.6, "atoms_within_3.5_Å_xyz": "O 0.00 0.00 0.00; Ga 1.11 0.95 -1.16; Ga -1.75 -0.68 -0.08; Ga 0.88 -0.30 1.65; O 2.75 0.57 -0.34; O -0.47 -0.95 2.71; O -1.60 -2.49 0.03; O -2.67 0.14 1.33; O 0.66 2.71 -1.08; O 1.21 0.02 -2.76; O 1.39 1.36 2.33; O 2.29 -1.45 1.48; O -2.52 -0.52 -1.82"}, "cell's_gap_eV": {"r²SCAN": 1.65, "HSE06": 2.89, "DD-PBE0": 4.23, "HISS": 3.79, "HSE06, relaxed": 2.83}, "calculated_static_permittivity_in_the_correction": 10.4, "charges": [{"charge": "+2", "starting_structures": "27, of which 5 went to another place or bonding", "film's_change": {"furthest_move": "Ga by 1.28 Å", "move_over_0.5_Å": "2 Ga, 2 O and 1 Zn", "bonds_broken": "1 Ga–O and 3 Zn–O", "bonds_made": "4 Ga–O and 1 Zn–O"}, "atoms_within_3.5_Å_xyz": "O -0.55 -0.36 1.61; Ga -1.84 -0.81 0.22; Ga 1.18 -0.44 2.16; O -2.44 -0.51 -1.63; O 2.29 -1.52 1.22; O 2.91 0.69 -0.53; O 1.18 0.02 -2.85; O 0.86 2.71 -1.20; O -1.69 -2.60 0.02; Ga 1.98 1.44 -1.93; O 1.58 1.36 2.39; O -2.95 0.03 1.45", "formation_energy_eV": {"r²SCAN": 4.87, "HSE06": 5.23, "DD-PBE0": 6.43, "HISS": 6.37, "HSE06, relaxed": 5.3}, "of_which_the_images'_correction_in_r²SCAN_eV": 0.39, "a_lower_form_one_hop_away": {"hop": "the vacancy moves", "barrier_in_r²SCAN_eV": 0.97, "formation_energy_eV": {"r²SCAN": 3.96, "HSE06": 4.32, "DD-PBE0": 5.5, "HISS": 5.34, "HSE06, relaxed": 4.41}}}, {"charge": "+1", "starting_structures": "5, of which 1 gave electrons to the conduction band and 2 trapped their charge elsewhere in the film", "trapped_electrons": {"of_the_highest_filled_level": "Ga with 3 O has 36% (and gains 0.56 e), Ga with 4 O has 10% (and gains 0.13 e)", "closest_of_those_metals": "Ga–Ga at 3.41 Å, against 3.47 in the perfect film"}, "film's_change": {"furthest_move": "Zn by 2.00 Å", "move_over_0.5_Å": "1 Zn, 4 O and 1 Ga", "bonds_broken": "1 Ga–O and 4 Zn–O", "bonds_made": "3 Ga–O and 3 Zn–O"}, "trapped_electrons'_Kohn–Sham_level_eV": {"r²SCAN": -1.42, "HSE06": -2.08, "DD-PBE0": -3.27, "HISS": -2.72, "HSE06, relaxed": -2.04}, "formation_energy_eV": {"r²SCAN": 5.4, "HSE06": 5.58, "DD-PBE0": 6.26, "HISS": 6.44, "HSE06, relaxed": 5.63}, "of_which_the_images'_correction_in_r²SCAN_eV": 0.1}, {"charge": "0", "starting_structures": "28, of which 4 gave electrons to the conduction band", "trapped_electrons": {"in_a_bond_whose_level_is_mixed_with_r²SCAN's_highest_valence_state,_or_lies_under_it": "Ga with 3 O (and gains 0.51 e), Ga with 3 O (and gains 0.73 e)", "closest_of_those_metals": "Ga–Ga at 2.64 Å, against 3.47 in the perfect film"}, "film's_change": {"furthest_move": "Zn by 1.89 Å", "move_over_0.5_Å": "1 Zn, 2 Ga and 4 O", "bonds_broken": "1 Ga–O and 3 Zn–O", "bonds_made": "3 Ga–O and 3 Zn–O"}, "atoms_within_3.5_Å_xyz": "Ga 0.71 0.72 -0.94; Ga -1.43 -0.56 -0.07; O -0.57 -0.97 2.30; O 2.54 0.46 -0.23; Ga 1.21 -0.65 2.45; O -1.54 -2.40 -0.05; O 0.66 2.59 -1.17; O -2.63 0.18 1.29; O 1.20 0.12 -2.73; O -2.50 -0.50 -1.84; O 1.51 1.18 2.50; O 2.20 -1.81 1.43; Ga 3.17 -1.31 -0.01", "trapped_electrons'_Kohn–Sham_level_eV": {"HSE06": -2.67, "DD-PBE0": -3.88, "HISS": -3.36, "HSE06, relaxed": -2.67}, "formation_energy_eV": {"r²SCAN": 4.06, "HSE06": 3.91, "DD-PBE0": 4.06, "HISS": 4.47, "HSE06, relaxed": 3.94}, "a_lower_form_one_hop_away": {"hop": "the vacancy moves", "barrier_in_r²SCAN_eV": 2.21, "formation_energy_eV": {"r²SCAN": 3.89, "HSE06": 3.71, "DD-PBE0": 3.87, "HISS": 4.19, "HSE06, relaxed": 3.75}}}], "level_(+2/0)_from_the_conduction_edge_eV": {"r²SCAN": -0.4, "HSE06": -0.66, "DD-PBE0": -1.19, "HISS": -0.95, "HSE06, relaxed": -0.68}, "that_level_with_the_lower_forms_one_hop_away_eV": {"r²SCAN": -0.03, "HSE06": -0.3, "DD-PBE0": -0.81, "HISS": -0.58, "HSE06, relaxed": -0.33}, "stable_charge_at_the_conduction_edge,_before_any_hop": {"r²SCAN": "0", "HSE06": "0", "DD-PBE0": "0", "HISS": "0", "HSE06, relaxed": "0"}, "those_methods_agree_on_it": true, "levels_with_every_charge_at_the_chosen_site_eV": {"(+2/+1)": {"r²SCAN": 0.54, "HSE06": 0.35, "DD-PBE0": -0.18, "HISS": 0.07, "HSE06, relaxed": 0.33}, "(+1/0)": {"r²SCAN": -1.34, "HSE06": -1.67, "DD-PBE0": -2.2, "HISS": -1.97, "HSE06, relaxed": -1.69}}, "correlation_energy_U_there,_the_second_electron's_level_less_the_first's_eV": {"r²SCAN": -1.88, "HSE06": -2.03, "DD-PBE0": -2.02, "HISS": -2.04, "HSE06, relaxed": -2.02}, "notes": ["At charge 0, the film doesn't go back once the defect is undone, but in r²SCAN stays 0.38 eV over where it began."], "note_on_the_runs": "A run of rough relaxations has up to four, with the time of all and the steps of the longest.", "run_times": ["rough r²SCAN relaxations of a search, in our DFT code, 41 runs (167 to 168 atoms): 94 to 2,173 s each on 4 vCPUs (AMD EPYC, AMD EPYC 9755, Intel Xeon).", "relaxations with a learned potential, and not DFT, 2 runs (167 atoms): 7 s each on one shared H100.", "r²SCAN relaxation and single point, in our DFT code, 4 runs (167 to 168 atoms): 338 to 743 s each on 8 vCPUs (AMD EPYC 9755).", "single points in HSE06, DD-PBE0, HISS, with the search for lower states, in our DFT code, 3 runs (167 atoms): 37 to 129 s each on one H100.", "HSE06 relaxation and single point, in our DFT code, 3 runs (167 atoms): 20 to 57 s each on one H100.", "the molecule O₂ in each method, in our DFT code (2 atoms): 43 s on one H200.", "r²SCAN force constants by finite differences, in our DFT code (168 atoms): 584 s on 8 vCPUs (Intel Xeon).", "rough r²SCAN relaxations of a search, in our DFT code (168 atoms): 8 s on one H200.", "r²SCAN relaxation and single point, in our DFT code (168 atoms): 11 s on one H200.", "single points in HSE06, DD-PBE0, HISS, with the search for lower states, in our DFT code (168 atoms): 35 s on one H200.", "HSE06 relaxation and single point, in our DFT code (168 atoms): 19 s on one H200.", "single points in r²SCAN, HSE06, DD-PBE0, HISS, with the search for lower states, in our DFT code (168 atoms): 110 s on one H200.", "single points in HSE06, with the search for lower states, in our DFT code (168 atoms): 32 s on one H200."]}